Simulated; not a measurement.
{"formula": "Ti5BSb3", "space_group": "P6_3/mcm", "property": "Bader charges", "method": {"name": "r²SCAN, with Bader's analysis of the density", "program": "our DFT code", "known_error": "In our tests on over 100 crystals, our DFT code's and VASP's mean charges of an element differed by 0.01 e in the median, and by about 0.3 e at most, in perchlorates, where our DFT code's match a calculation with all the electrons."}, "notes": ["Sites are numbered by element in the order of the structure's list, and are given only where an element's atoms differ by 0.05 e or more.", "A Bader charge is not an oxidation state: in a salt it's usually smaller, and in an alloy it also counts how the atoms share the space.", "Our own script averages the atoms' charges, and gives any maximum of the density on a bond between two like atoms of a non-metal or metalloid to those atoms.", "Electrons between the atoms, as in an electride, count as an atom's unless the density has a maximum there.", "The values leave out spin–orbit coupling."], "values": {"mean_charges_e": {"Ti": 1.19, "B": -1.62, "Sb": -1.44}, "charges_of_unlike_sites_e": {"Ti1": 0.99, "Ti2": 1.31}, "mean_basin_volumes_Å3": {"Ti": 11.2, "B": 14.1, "Sb": 27.1}}, "structure": {"cell": {"a": 8.037, "c": 5.403}, "sites": [["Ti", "4d", "1/3", "2/3", 0], ["Ti", "6g", 0.2293, 0, 0.25], ["B", "2b", 0, 0, 0], ["Sb", "6g", 0.6027, 0, 0.25]], "relaxed_in": "r²SCAN", "starting_structure": "a calculated one from the Alexandria database"}, "ground_state": {"method": "r²SCAN", "program": "our DFT code", "energy_above_hull_meV_per_atom": 2, "magnetic_order": "none"}, "run_times": {"this_property": ["Our DFT code, r²SCAN single point with Bader charges (18 atoms, 324 k-points): 40 s on 4 vCPUs (AMD EPYC)."]}}